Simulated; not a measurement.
{"formula": "La4SiTe3", "space_group": "I4/mmm", "property": "electric field gradients and quadrupole couplings", "method": {"name": "r²SCAN+rVV10", "program": "dft", "known_error": "In our tests on 74 crystals, 83 quadrupole couplings of various elements lay typically 10% from the measured ones, and within 25% four times in five, though small ones can be far off."}, "notes": ["The gradients are for atoms at rest. Vzz is the tensor's principal value of largest size. A coupling is the size of eQVzz/h, for the isotope's tabulated quadrupole moment Q (Stone, IAEA, INDC(NDS)-0833, 2021). A site's number counts its element's sites in the structure's order.", "Spin–orbit coupling is left out, which can move the gradients at and beside Te. In our tests it moved some heavy elements' by next to nothing, and Bi's in Bi₂Se₃ by over half."], "caution": "Some of these results are doubtful; see the notes after them.", "values": {"sites": {"La1": {"Vzz_1e21_V_per_m2": -7.28, "asymmetry": 0.11, "Vzz_axis": "at right angles to c (towards a neighbouring Si)", "isotope": "139La", "quadrupole_coupling_size_MHz": 36.3, "highest_NQR_line_MHz": 7.76}, "La2": {"Vzz_1e21_V_per_m2": -3.2, "asymmetry": 0.0, "Vzz_axis": "along c (towards a neighbouring Si)", "isotope": "139La", "quadrupole_coupling_size_MHz": 15.9, "highest_NQR_line_MHz": 3.41}, "Si": {"Vzz_1e21_V_per_m2": -1.81, "asymmetry": 0.0}, "Te1": {"Vzz_1e21_V_per_m2": 8.74, "asymmetry": 0.0}, "Te2": {"Vzz_1e21_V_per_m2": -1.69, "asymmetry": 0.0}}}, "structure": {"cell": {"a": 6.413, "c": 12.847}, "sites": [["La", "4c", 0, 0.5, 0], ["La", "4e", 0, 0, 0.2351], ["Si", "2a", 0, 0, 0], ["Te", "2b", 0, 0, 0.5], ["Te", "4d", 0, 0.5, 0.25]], "relaxed_in": "r²SCAN+rVV10", "starting_structure": "a calculated one, made by putting other elements into a structure from the Materials Project or the Crystallography Open Database and relaxing it with the learned potential PET-OMat"}, "ground_state": {"method": "r²SCAN+rVV10", "program": "dft", "energy_above_hull_meV_per_atom": 27, "magnetic_order": "none"}, "notes_on_the_results": {"notes": ["At Si, Te1 and Te2, a coarser mesh of k-points may change the gradient by up to a quarter, or by 0.04 × 10²¹ V/m² where it is small.", "The remaining notes are on the crystal's structure and ground state.", "Another structure of this formula, one built by analogy with a form of La₄GaTe₃, in space group P2/c, lies 26 meV per atom below the crystal."]}, "run_times": {"this_property": ["r²SCAN+rVV10 single point with electric field gradients, 2 runs (8 atoms): 10 s (1,600 k-points) and 18 s (800 k-points) on 16 vCPUs."]}}